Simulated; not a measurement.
{"formula": "IrSn3Ge", "space_group": "C2/m", "property": "plasma frequency and Fermi velocity", "method": {"name": "r²SCAN", "program": "The DFT code and BoltzTraP2 26.3.1", "known_error": "In our tests on 28 metals, its plasma frequencies missed the measured ones by 13% in the median and were mostly too high, most of all in the magnets Fe and FeSn, at 1.7 and 2.6 times the measured."}, "notes": ["BoltzTraP2 interpolated the bands from 5488 irreducible k-points. The sums over the Fermi surface are at 300 K, without spin–orbit coupling. The plasma frequency is Drude's, unscreened. All electrons are taken to have one mean free path λ, which isn't calculated. Correlations that make electrons heavier are left out.", "The remaining notes are on the crystal's structure and ground state.", "r²SCAN puts grey tin, the reference for Sn, about 0.1 eV per atom too far below white tin, the metal (against the real difference in Mehl et al., arXiv:2010.07168). So a metal's formation energy can be about 0.1 eV too high for each Sn atom, as our fit to measured intermetallics also finds, with a wide scatter. That changes its energy above the hull only where elemental Sn is a competing phase."], "structure": {"cell": {"a": 10.467, "b": 8.504, "c": 6.389, "beta": 127.81}, "sites": [["Ir", "4i", 0.2366, 0, 0.1161], ["Sn", "4i", 0.4464, 0, 0.6784], ["Sn", "8j", 0.2286, 0.1915, 0.7501], ["Ge", "4i", 0.0562, 0, 0.2601]], "relaxed_in": "r²SCAN", "starting_structure": "a calculated one from the Alexandria database"}, "values": {"plasma_frequency_eV": 3.31, "rms_fermi_velocity_1e5_m_per_s": 5.97, "resistivity_times_mean_free_path_1e-16_ohm_m2": 28.3, "lowest_plasma_frequency_eV": 2.78, "highest_plasma_frequency_eV": 3.68, "resistivity_times_mean_free_path_along_best_axis_1e-16_ohm_m2": 23.2, "resistivity_times_mean_free_path_along_worst_axis_1e-16_ohm_m2": 38.8}, "ground_state": {"method": "r²SCAN", "program": "dft", "energy_above_hull_meV_per_atom": 131, "magnetic_order": "none"}, "notes_on_the_results": {"notes": ["The plasma frequency is 3.68 eV along b, 3.40 at 7° from the normal to the bc plane and 2.78 at 7° from c, with a root mean square of 3.31. On their own k-mesh, these sums have 0.26 states per eV and atom at the Fermi level.", "The resistivity times λ is 23.2 × 10⁻¹⁶ Ω m² along b, 26.9 at 11° from the normal to the bc plane and 38.8 at 11° from c, with a harmonic mean of 28.3."]}, "run_times": {"this_property": ["r²SCAN single point with band energies, 12 runs (10 atoms, 192 k-points): from 10 s (bands at 93 k-points) to 72 s (bands at 1,829 k-points) on 16 vCPUs, summing to 6.3 min.", "BoltzTraP2, band interpolation and Boltzmann transport, 4 runs (10 atoms, 5 bands): from 7 s (93 irreducible k-points) to 25 s (2,000 irreducible k-points) on 4 vCPUs (AMD EPYC), summing to 48 s.", "BoltzTraP2, band interpolation and Boltzmann transport (10 atoms, 5 bands, 5,488 irreducible k-points): 82 s on 32 vCPUs (AMD EPYC).", "Together these used 2.5 vCPU-hours."]}}